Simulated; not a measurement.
{"formula": "Ti2V4Zn3N3", "space_group": "C2/c", "property": "orbital make-up of the electronic states", "method": {"name": "r²SCAN, with Löwdin's projections of the states", "program": "our DFT code", "known_error": "In our tests on 61 crystals, our DFT code and VASP agreed within 0.05 eV on a centre and 1 point on a share nine times in ten, but another choice of orbitals often changes a share by 10 to 60% of itself, and typically moves a centre by 0.1 eV, or by 0.3 for an early metal's d and 0.7 for a metal's p."}, "notes": ["Our DFT code projects the states on free atoms' orbitals, made orthogonal by Löwdin's method, and our own script averages over energy, so counts and shares are approximate.", "A shell's centre is the mean energy of the middle 80% of its filled states, over all its element's atoms, and its marks are the means around their 10% and 90% points. Its count includes its share of the bonds, so a formally empty shell has one too.", "What a shell has below the lowest energy that is counted, as in the 2s bands of N, O and F, is left out, so its count can be short.", "In our tests against measurement (in arXiv:1505.05245 and arXiv:2007.11150), r²SCAN put the d states of Zn and Cd 1.6 to 3.2 eV too high.", "Energies are from the Fermi level, and states are counted down to −12 eV, or −17 for Zn 3d. A shell may have gaps between its marks, so its centre is a mean and needn't be a level. Weight in a distant band can pull a mark far out, and the centre too.", "Densities of states are of both spins, and are converged to about 5%, except beside narrow peaks and in dips. Those at the Fermi level are averaged over about 0.1 eV, so beside a steep edge they take in its tail.", "The rest of the states lies in shells that aren't named, such as most elements' outer s, or in no orbital, as between the atoms. Most metals' empty p shells aren't projected on, so their neighbours' counts and shares take in part of that weight."], "values": {"filled_shells": {"Ti 3d": {"electrons_per_atom": 2.8, "centre_eV": -2.26, "lower_mark_eV": -6.5, "upper_mark_eV": -0.3}, "V 3d": {"electrons_per_atom": 3.9, "centre_eV": -2.49, "lower_mark_eV": -6.6, "upper_mark_eV": -0.4}, "Zn 3d": {"electrons_per_atom": 9.9, "centre_eV": -7.3, "lower_mark_eV": -7.8, "upper_mark_eV": -6.8}, "N 2p": {"electrons_per_atom": 4.1, "centre_eV": -6.22, "lower_mark_eV": -7.5, "upper_mark_eV": -4.9}}, "states_at_the_fermi_level_per_eV_per_atom": 0.52, "mean_states_per_eV_per_atom_in_ranges_from_the_fermi_level": {"−1.5 to 0 eV": 0.58, "−0.3 to 0 eV": 0.56, "0 to 0.3 eV": 0.49, "0 to 1.5 eV": 0.72}, "shares_at_the_fermi_level_percent": {"V 3d": 63, "Ti 3d": 26, "N 2p": 2, "Zn 3d": 1, "the rest": 7}, "states_at_the_fermi_level_per_eV_per_atom_of_its_element": {"Ti 3d": 0.82, "V 3d": 0.99, "Zn 3d": 0.018, "N 2p": 0.052}}, "structure": {"cell": {"a": 8.731, "b": 5.048, "c": 13.203, "beta": 102.68}, "sites": [["Ti", "8f", 0.0477, 0.0817, 0.8978], ["V", "8f", 0.1085, 0.4136, 0.0776], ["V", "8f", 0.2263, 0.4179, 0.4225], ["Zn", "4e", 0, 0.4746, 0.25], ["Zn", "8f", 0.2215, 0.1381, 0.2504], ["N", "4c", 0.25, 0.25, 0], ["N", "8f", 0.0809, 0.2426, 0.5]], "relaxed_in": "r²SCAN", "starting_structure": "a calculated one from the Open Quantum Materials Database"}, "ground_state": {"method": "r²SCAN", "program": "our DFT code", "energy_above_hull_meV_per_atom": 75, "magnetic_order": "none"}, "notes_on_the_results": {"notes": ["Within 1.5 eV of the Fermi level the density of states, per eV and atom and averaged over about 0.1 eV, is highest (0.98) at the upper end of that range. Within 1.5 eV of the Fermi level it is lowest (0.46) at −0.85 eV."]}, "run_times": {"this_property": ["Our DFT code, r²SCAN single point with density of states (24 atoms, 192 k-points, 1,125-point k-mesh for the density of states): 2.7 min on 16 vCPUs (Intel Xeon)."]}}